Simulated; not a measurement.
{"formula": "Fe2O2(TeO3)", "space_group": "P2_1/c", "property": "Bader charges", "method": {"name": "r²SCAN+U (U = 2.5 eV on Fe), with Bader's analysis of the density", "program": "our DFT code", "known_error": "In our tests on over 100 crystals, our DFT code's and VASP's mean charges of an element differed by 0.01 e in the median, and by about 0.3 e at most, in perchlorates, where our DFT code's match a calculation with all the electrons."}, "notes": ["A Bader charge is not an oxidation state: in a salt it's usually smaller, and in an alloy it also counts how the atoms share the space.", "Our own script averages the atoms' charges, and gives any maximum of the density on a bond between two like atoms of a non-metal or metalloid to those atoms.", "The values leave out spin–orbit coupling.", "The remaining notes are on the crystal's structure and ground state.", "In our tests on oxides, the gap in r²SCAN with a U missed measured ones by 0.5 eV on average, and was about as often too wide as too narrow.", "r²SCAN+U can choose the wrong magnetic order, or give one to a crystal that really has none."], "values": {"mean_charges_e": {"Fe": 1.94, "Te": 2.39, "O": -1.25}, "mean_basin_volumes_Å3": {"Fe": 7.7, "Te": 18.2, "O": 13.4}}, "structure": {"cell": {"a": 7.699, "b": 4.955, "c": 10.878, "beta": 103.07}, "sites": [["Fe", "4e", 0.0322, 0.0634, 0.3675], ["Fe", "4e", 0.1838, 0.04, 0.0928], ["Te", "4e", 0.3582, 0.5513, 0.3359], ["O", "4e", 0.0519, 0.7505, 0.4847], ["O", "4e", 0.0945, 0.625, 0.7308], ["O", "4e", 0.2321, 0.1056, 0.6851], ["O", "4e", 0.2594, 0.2078, 0.9362], ["O", "4e", 0.4233, 0.6293, 0.6576]], "relaxed_in": "r²SCAN+U (U = 2.5 eV on Fe)", "starting_structure": "a calculated one from the Materials Project"}, "ground_state": {"method": "r²SCAN+U", "program": "our DFT code", "energy_above_hull_meV_per_atom": 1, "magnetic_order": "antiferromagnetic"}, "run_times": {"this_property": ["Our DFT code, r²SCAN+U single point with Bader charges (32 atoms, 96 k-points, spin-polarised): 1.8 min on 16 vCPUs (AMD EPYC)."]}}